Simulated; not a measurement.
{"material": "amorphous GaNdO₃ on 4H-SiC", "family": "amorphous insulators on GaN and silicon carbide", "design": {"channel": "4H-SiC", "host": "Nd", "guest": "Ga", "share": 0.5, "nitrogen": 0}, "what": "one periodic stack of amorphous GaNdO₃ and 4H-SiC(0001), with two interfaces", "formula": "Ga20Nd20C120H24O72Si120", "method": "Quenched from the melt with the learned potential PET-MAD, and partly relaxed in r²SCAN (our DFT code) with the channel's inner planes held. The barriers use this stack's line-up, HSE06 edges for the channel, and dielectric-dependent PBE0 edges for the vibrating glass. The channel is two mirrored halves, whose backs are capped with hydrogen and face each other across a gap.", "check_against_measurements": {"summary": "Barriers for holes were compared with 18 photoemission values from three groups, mostly of simple oxides on GaN. A change of insulator within one group's values was 0.63 eV off, against 1.03 eV for predicting no change, but among the metal oxides alone it was hardly better than predicting no change. Barriers for electrons failed the same check (1.6 eV off, no better than no change), and oxynitrides, the interface's own dipole and the other properties are unchecked.", "properties": {"barrier for holes": {"bar": "missed, with an error in a change of 0.63 eV, where 0.5 was allowed and predicting no change gives 1.03", "least_change_taken_as_resolved": "0.65 eV"}}, "failed": {"barrier for electrons": "an error in a change of 1.63 eV, against a bar of 0.50 and 1.60 for predicting no change"}}, "known_limit": "Against 12 measured cases on GaN and SiC, ten of this method's conduction edges were within about 0.8 eV, as often high as low. MgO's was about 3 eV too low, and that of an oxide of Al and Ti 1.5 eV too high. So a change in the barrier for electrons between insulators was no better than predicting none. Where our DFT code holds a lanthanide's 4f shell in the core, it uses pslibrary's PAW files with an added f projector. That projector was set by agreement with VASP, so a repeat in VASP isn't wholly independent.", "caveats": ["The learned potential treated Nd as La. DFT has Nd with its 4f shell in the core, so the edges leave out any 4f levels.", "By our own rule, a cell is partly crystallised if its cations' strongest Bragg peak is over half a perfect crystal's. Glassy ones have 0.15 to 0.4 of it, and some lie between.", "The hybrid's gaps of these glasses can miss those of real films by about 2 eV either way. Silica's is 9.9 eV against a measured 8.9 (Afanas'ev and Stesmans, 2000), and MgO's barriers on GaN are 2.3 eV for holes and 0.1 for electrons, against a measured 1.2 and 2.8 (Supardan and colleagues, 2019)."], "quench_ps": 13.8, "partly_crystallised": false, "strongest_bragg_peak_of_the_cations": 0.287, "barriers_ev": {"electrons": 0.337, "holes": 1.689}, "r2scan_gap_at_one_k_point_ev": 2.426, "largest_force_left_ev_angstrom": 0.058, "structure_from_learned_potential": {"lattice_angstrom": [[9.228, 5.328, 0.0], [-9.228, 5.328, 0.0], [0.0, 0.0, 46.319]], "sites_fractional": [["Si", 0.9986, 0.4942, 0.5929], ["Si", 0.1666, 0.8322, 0.5904], ["Si", 0.9994, 0.0013, 0.5901], ["Si", 0.167, 0.3358, 0.5906], ["Si", 0.3357, 0.6651, 0.592], ["Si", 0.3334, 0.1656, 0.5912], ["Si", 0.4985, 0.4999, 0.5916], ["Si", 0.6674, 0.8327, 0.5918], ["Si", 0.502, 0.9991, 0.5905], ["Si", 0.6653, 0.3301, 0.5913], ["Si", 0.8371, 0.6681, 0.5919], ["Si", 0.8334, 0.1643, 0.5905], ["C", 0.1662, 0.6635, 0.5791], ["C", 0.3342, 0.9995, 0.578], ["C", 0.1685, 0.1683, 0.5781], ["C", 0.3342, 0.5, 0.5775], ["C", 0.5009, 0.8323, 0.578], ["C", 0.4997, 0.3331, 0.5784], ["C", 0.668, 0.6657, 0.579], ["C", 0.8316, 0.9979, 0.5774], ["C", 0.6674, 0.1661, 0.5775], ["C", 0.8334, 0.4988, 0.5792], ["C", 0.0007, 0.8335, 0.5773], ["C", 0.9994, 0.3316, 0.5775], ["Si", 0.1664, 0.6656, 0.5377], ["Si", 0.3334, 1.0, 0.537], ["Si", 0.1672, 0.1672, 0.5371], ["Si", 0.3335, 0.5001, 0.537], ["Si", 0.5002, 0.8331, 0.5372], ["Si", 0.4998, 0.3335, 0.5373], ["Si", 0.6669, 0.6666, 0.5375], ["Si", 0.8325, 0.9994, 0.5369], ["Si", 0.6669, 0.1666, 0.5369], ["Si", 0.8335, 0.4998, 0.5377], ["Si", 0.9998, 0.833, 0.5369], ["Si", 0.9998, 0.3333, 0.537], ["C", 0.1667, 0.5, 0.5238], ["C", 0.3333, 0.8333, 0.5238], ["C", 0.1667, 1.0, 0.5238], ["C", 0.3333, 0.3333, 0.5238], ["C", 0.5, 0.6667, 0.5238], ["C", 0.5, 0.1667, 0.5238], ["C", 0.6667, 0.5, 0.5238], ["C", 0.8333, 0.8333, 0.5238], ["C", 0.6667, 1.0, 0.5238], ["C", 0.8333, 0.3333, 0.5238], ["C", 0.0, 0.6667, 0.5238], ["C", 0.0, 0.1667, 0.5238], ["Si", 0.1667, 0.5, 0.4829], ["Si", 0.3333, 0.8333, 0.4829], ["Si", 0.1667, 1.0, 0.4829], ["Si", 0.3333, 0.3333, 0.4829], ["Si", 0.5, 0.6667, 0.4829], ["Si", 0.5, 0.1667, 0.4829], ["Si", 0.6667, 0.5, 0.4829], ["Si", 0.8333, 0.8333, 0.4829], ["Si", 0.6667, 1.0, 0.4829], ["Si", 0.8333, 0.3333, 0.4829], ["Si", 0.0, 0.6667, 0.4829], ["Si", 0.0, 0.1667, 0.4829], ["C", 0.1667, 0.6667, 0.4693], ["C", 0.3333, 0.0, 0.4693], ["C", 0.1667, 0.1667, 0.4693], ["C", 0.3333, 0.5, 0.4693], ["C", 0.5, 0.8333, 0.4693], ["C", 0.5, 0.3333, 0.4693], ["C", 0.6667, 0.6667, 0.4693], ["C", 0.8333, 0.0, 0.4693], ["C", 0.6667, 0.1667, 0.4693], ["C", 0.8333, 0.5, 0.4693], ["C", 0.0, 0.8333, 0.4693], ["C", 0.0, 0.3333, 0.4693], ["Si", 0.1667, 0.6667, 0.4286], ["Si", 0.3333, 0.0, 0.4286], ["Si", 0.1667, 0.1667, 0.4286], ["Si", 0.3333, 0.5, 0.4286], ["Si", 0.5, 0.8333, 0.4286], ["Si", 0.5, 0.3333, 0.4286], ["Si", 0.6667, 0.6667, 0.4286], ["Si", 0.8333, 0.0, 0.4286], ["Si", 0.6667, 0.1667, 0.4286], ["Si", 0.8333, 0.5, 0.4286], ["Si", 0.0, 0.8333, 0.4286], ["Si", 0.0, 0.3333, 0.4286], ["C", 1.0, 0.5, 0.4151], ["C", 0.1667, 0.8333, 0.4151], ["C", 0.0, 0.0, 0.4151], ["C", 0.1667, 0.3333, 0.4151], ["C", 0.3333, 0.6667, 0.4151], ["C", 0.3333, 0.1667, 0.4151], ["C", 0.5, 0.5, 0.4151], ["C", 0.6667, 0.8333, 0.4151], ["C", 0.5, 1.0, 0.4151], ["C", 0.6667, 0.3333, 0.4151], ["C", 0.8333, 0.6667, 0.4151], ["C", 0.8333, 0.1667, 0.4151], ["Si", 1.0, 0.5, 0.3742], ["Si", 0.1667, 0.8333, 0.3742], ["Si", 0.0, 0.0, 0.3742], ["Si", 0.1667, 0.3333, 0.3742], ["Si", 0.3333, 0.6667, 0.3742], ["Si", 0.3333, 0.1667, 0.3742], ["Si", 0.5, 0.5, 0.3742], ["Si", 0.6667, 0.8333, 0.3742], ["Si", 0.5, 1.0, 0.3742], ["Si", 0.6667, 0.3333, 0.3742], ["Si", 0.8333, 0.6667, 0.3742], ["Si", 0.8333, 0.1667, 0.3742], ["C", 0.1667, 0.6667, 0.3606], ["C", 0.3333, 0.0, 0.3606], ["C", 0.1667, 0.1667, 0.3606], ["C", 0.3333, 0.5, 0.3606], ["C", 0.5, 0.8333, 0.3606], ["C", 0.5, 0.3333, 0.3606], ["C", 0.6667, 0.6667, 0.3606], ["C", 0.8333, 0.0, 0.3606], ["C", 0.6667, 0.1667, 0.3606], ["C", 0.8333, 0.5, 0.3606], ["C", 0.0, 0.8333, 0.3606], ["C", 0.0, 0.3333, 0.3606], ["H", 0.1667, 0.6667, 0.3375], ["H", 0.3333, 0.0, 0.3375], ["H", 0.1667, 0.1667, 0.3375], ["H", 0.3333, 0.5, 0.3375], ["H", 0.5, 0.8333, 0.3375], ["H", 0.5, 0.3333, 0.3375], ["H", 0.6667, 0.6667, 0.3375], ["H", 0.8333, 0.0, 0.3375], ["H", 0.6667, 0.1667, 0.3375], ["H", 0.8333, 0.5, 0.3375], ["H", 0.0, 0.8333, 0.3375], ["H", 0.0, 0.3333, 0.3375], ["Si", 0.9984, 0.5046, 0.0006], ["Si", 0.1676, 0.8378, 0.0], ["Si", 0.0013, 0.0032, 0.9993], ["Si", 0.1644, 0.3362, 0.0008], ["Si", 0.334, 0.6685, 0.9996], ["Si", 0.3334, 0.1717, 0.9988], ["Si", 0.4993, 0.5028, 0.9991], ["Si", 0.6659, 0.8362, 0.0008], ["Si", 0.4987, 0.0036, 0.9993], ["Si", 0.6641, 0.3357, 1.0], ["Si", 0.8309, 0.67, 0.0001], ["Si", 0.8335, 0.1702, 0.0008], ["C", 0.1668, 0.6694, 0.0127], ["C", 0.3331, 0.0037, 0.0129], ["C", 0.1657, 0.1694, 0.0133], ["C", 0.332, 0.5021, 0.0133], ["C", 0.4985, 0.836, 0.0135], ["C", 0.4994, 0.3364, 0.0132], ["C", 0.6659, 0.6694, 0.0135], ["C", 0.8346, 0.0034, 0.0131], ["C", 0.6659, 0.1685, 0.0132], ["C", 0.8322, 0.5033, 0.0135], ["C", 0.9999, 0.8364, 0.0131], ["C", 0.9984, 0.3378, 0.0139], ["Si", 0.1668, 0.667, 0.0543], ["Si", 0.3333, 0.0008, 0.0541], ["Si", 0.1667, 0.1669, 0.0542], ["Si", 0.3333, 0.5004, 0.0543], ["Si", 0.4995, 0.8337, 0.0544], ["Si", 0.4997, 0.3338, 0.0541], ["Si", 0.6664, 0.6668, 0.0544], ["Si", 0.8338, 0.0006, 0.0544], ["Si", 0.6663, 0.1667, 0.0543], ["Si", 0.833, 0.5005, 0.0545], ["Si", 0.0001, 0.8342, 0.0543], ["Si", 0.9997, 0.3343, 0.0547], ["C", 0.1667, 0.5, 0.0678], ["C", 0.3333, 0.8333, 0.0678], ["C", 0.1667, 1.0, 0.0678], ["C", 0.3333, 0.3333, 0.0678], ["C", 0.5, 0.6667, 0.0678], ["C", 0.5, 0.1667, 0.0678], ["C", 0.6667, 0.5, 0.0678], ["C", 0.8333, 0.8333, 0.0678], ["C", 0.6667, 1.0, 0.0678], ["C", 0.8333, 0.3333, 0.0678], ["C", 0.0, 0.6667, 0.0678], ["C", 0.0, 0.1667, 0.0678], ["Si", 0.1667, 0.5, 0.1087], ["Si", 0.3333, 0.8333, 0.1087], ["Si", 0.1667, 1.0, 0.1087], ["Si", 0.3333, 0.3333, 0.1087], ["Si", 0.5, 0.6667, 0.1087], ["Si", 0.5, 0.1667, 0.1087], ["Si", 0.6667, 0.5, 0.1087], ["Si", 0.8333, 0.8333, 0.1087], ["Si", 0.6667, 1.0, 0.1087], ["Si", 0.8333, 0.3333, 0.1087], ["Si", 0.0, 0.6667, 0.1087], ["Si", 0.0, 0.1667, 0.1087], ["C", 0.1667, 0.6667, 0.1223], ["C", 0.3333, 0.0, 0.1223], ["C", 0.1667, 0.1667, 0.1223], ["C", 0.3333, 0.5, 0.1223], ["C", 0.5, 0.8333, 0.1223], ["C", 0.5, 0.3333, 0.1223], ["C", 0.6667, 0.6667, 0.1223], ["C", 0.8333, 0.0, 0.1223], ["C", 0.6667, 0.1667, 0.1223], ["C", 0.8333, 0.5, 0.1223], ["C", 0.0, 0.8333, 0.1223], ["C", 0.0, 0.3333, 0.1223], ["Si", 0.1667, 0.6667, 0.1631], ["Si", 0.3333, 0.0, 0.1631], ["Si", 0.1667, 0.1667, 0.1631], ["Si", 0.3333, 0.5, 0.1631], ["Si", 0.5, 0.8333, 0.1631], ["Si", 0.5, 0.3333, 0.1631], ["Si", 0.6667, 0.6667, 0.1631], ["Si", 0.8333, 0.0, 0.1631], ["Si", 0.6667, 0.1667, 0.1631], ["Si", 0.8333, 0.5, 0.1631], ["Si", 0.0, 0.8333, 0.1631], ["Si", 0.0, 0.3333, 0.1631], ["C", 1.0, 0.5, 0.1766], ["C", 0.1667, 0.8333, 0.1766], ["C", 0.0, 0.0, 0.1766], ["C", 0.1667, 0.3333, 0.1766], ["C", 0.3333, 0.6667, 0.1766], ["C", 0.3333, 0.1667, 0.1766], ["C", 0.5, 0.5, 0.1766], ["C", 0.6667, 0.8333, 0.1766], ["C", 0.5, 1.0, 0.1766], ["C", 0.6667, 0.3333, 0.1766], ["C", 0.8333, 0.6667, 0.1766], ["C", 0.8333, 0.1667, 0.1766], ["Si", 1.0, 0.5, 0.2174], ["Si", 0.1667, 0.8333, 0.2174], ["Si", 0.0, 0.0, 0.2174], ["Si", 0.1667, 0.3333, 0.2174], ["Si", 0.3333, 0.6667, 0.2174], ["Si", 0.3333, 0.1667, 0.2174], ["Si", 0.5, 0.5, 0.2174], ["Si", 0.6667, 0.8333, 0.2174], ["Si", 0.5, 1.0, 0.2174], ["Si", 0.6667, 0.3333, 0.2174], ["Si", 0.8333, 0.6667, 0.2174], ["Si", 0.8333, 0.1667, 0.2174], ["C", 0.1667, 0.6667, 0.2311], ["C", 0.3333, 0.0, 0.2311], ["C", 0.1667, 0.1667, 0.2311], ["C", 0.3333, 0.5, 0.2311], ["C", 0.5, 0.8333, 0.2311], ["C", 0.5, 0.3333, 0.2311], ["C", 0.6667, 0.6667, 0.2311], ["C", 0.8333, 0.0, 0.2311], ["C", 0.6667, 0.1667, 0.2311], ["C", 0.8333, 0.5, 0.2311], ["C", 0.0, 0.8333, 0.2311], ["C", 0.0, 0.3333, 0.2311], ["H", 0.1667, 0.6667, 0.2542], ["H", 0.3333, 0.0, 0.2542], ["H", 0.1667, 0.1667, 0.2542], ["H", 0.3333, 0.5, 0.2542], ["H", 0.5, 0.8333, 0.2542], ["H", 0.5, 0.3333, 0.2542], ["H", 0.6667, 0.6667, 0.2542], ["H", 0.8333, 0.0, 0.2542], ["H", 0.6667, 0.1667, 0.2542], ["H", 0.8333, 0.5, 0.2542], ["H", 0.0, 0.8333, 0.2542], ["H", 0.0, 0.3333, 0.2542], ["O", 0.8873, 0.0715, 0.9129], ["O", 0.4739, 0.8744, 0.851], ["O", 0.8359, 0.1592, 0.6259], ["Nd", 0.7656, 0.8029, 0.9226], ["O", 0.6727, 0.1913, 0.7816], ["O", 0.5189, 0.2599, 0.8904], ["O", 0.3286, 0.1701, 0.9641], ["Ga", 0.469, 0.1054, 0.7779], ["O", 0.9793, 0.9282, 0.8052], ["O", 0.5701, 0.5686, 0.9029], ["O", 0.5925, 0.7203, 0.8118], ["O", 0.4848, 0.7611, 0.6783], ["Nd", 0.8361, 0.1762, 0.7499], ["O", 0.5544, 0.8405, 0.9116], ["O", 0.1591, 0.8315, 0.9641], ["O", 0.4313, 0.1956, 0.8069], ["O", 0.857, 0.6803, 0.6278], ["O", 0.7962, 0.9087, 0.6896], ["O", 0.4892, 0.5022, 0.6273], ["Nd", 0.4779, 0.8154, 0.7415], ["O", 0.0006, 0.0077, 0.9632], ["Nd", 0.9456, 0.8087, 0.8522], ["Ga", 0.036, 0.1554, 0.8851], ["O", 0.664, 0.8297, 0.6275], ["O", 0.9888, 0.4724, 0.6283], ["Nd", 0.3968, 0.432, 0.8023], ["Ga", 0.1731, 0.2635, 0.7347], ["O", 0.1708, 0.2387, 0.9159], ["O", 0.2197, 0.2424, 0.7714], ["Ga", 0.9946, 0.6793, 0.9471], ["Ga", 0.9966, 0.0242, 0.6934], ["O", 0.4895, 0.4292, 0.8481], ["Nd", 0.6476, 0.9917, 0.8143], ["O", 0.4964, 0.5094, 0.9645], ["Ga", 0.993, 0.2963, 0.6476], ["O", 0.7914, 0.5378, 0.8611], ["Nd", 0.6778, 0.0083, 0.666], ["O", 0.0683, 0.1989, 0.6729], ["Ga", 0.5002, 0.8429, 0.9483], ["O", 0.6169, 0.0421, 0.7161], ["O", 0.0837, 0.3746, 0.7327], ["Nd", 0.7659, 0.7514, 0.7775], ["Ga", 0.0779, 0.1216, 0.7981], ["O", 0.4956, 0.9975, 0.9635], ["Nd", 0.731, 0.3908, 0.8143], ["O", 0.1488, 0.6877, 0.7477], ["Nd", 0.8068, 0.4871, 0.6638], ["O", 0.5583, 0.277, 0.6813], ["O", 0.3419, 0.1671, 0.6274], ["Nd", 0.1594, 0.6795, 0.8], ["O", 0.6116, 0.4816, 0.7774], ["O", 0.8493, 0.1862, 0.9645], ["O", 0.1454, 0.7621, 0.8489], ["Ga", 0.4973, 0.1161, 0.7075], ["O", 0.1638, 0.3447, 0.6261], ["O", 0.6754, 0.1814, 0.845], ["O", 0.9879, 0.5089, 0.9633], ["Nd", 0.5728, 0.4257, 0.7309], ["Ga", 0.715, 0.7299, 0.706], ["Ga", 0.3034, 0.804, 0.8731], ["O", 0.6965, 0.9345, 0.7651], ["O", 0.4055, 0.0035, 0.6759], ["Ga", 0.0086, 0.1694, 0.9446], ["O", 0.5759, 0.6679, 0.7351], ["O", 0.1874, 0.2355, 0.8291], ["O", 0.262, 0.6228, 0.8871], ["O", 0.845, 0.4268, 0.7301], ["Ga", 0.0646, 0.3424, 0.8258], ["O", 0.15, 0.3355, 0.9654], ["Nd", 0.5148, 0.6813, 0.8616], ["O", 0.5077, 0.0067, 0.6261], ["Ga", 0.0118, 0.8589, 0.6428], ["O", 0.0482, 0.5917, 0.6846], ["O", 0.8292, 0.6755, 0.7276], ["O", 0.9975, 0.0007, 0.6249], ["Nd", 0.2249, 0.0249, 0.9266], ["Ga", 0.4898, 0.1526, 0.6463], ["Nd", 0.315, 0.3194, 0.6631], ["O", 0.9454, 0.1922, 0.7985], ["O", 0.4435, 0.1606, 0.741], ["Ga", 0.6128, 0.4512, 0.8802], ["O", 0.7607, 0.8263, 0.8713], ["Ga", 0.9535, 0.6187, 0.7461], ["O", 0.0144, 0.2886, 0.8647], ["Nd", 0.343, 0.4836, 0.9298], ["O", 0.1601, 0.8349, 0.626], ["O", 0.8284, 0.3312, 0.91], ["Nd", 0.9962, 0.5041, 0.8777], ["Nd", 0.3432, 0.1578, 0.8531], ["O", 0.4192, 0.9118, 0.7826], ["O", 0.0602, 0.9041, 0.6797], ["O", 0.9707, 0.4573, 0.8265], ["Nd", 0.627, 0.1046, 0.8908], ["O", 0.6538, 0.3163, 0.6269], ["O", 0.9954, 0.7308, 0.9102], ["Nd", 0.2609, 0.7548, 0.6635], ["O", 0.3527, 0.9735, 0.8923], ["O", 0.009, 0.082, 0.7307], ["Ga", 0.8215, 0.334, 0.9481], ["O", 0.6605, 0.8409, 0.9655], ["O", 0.335, 0.3412, 0.7119], ["Ga", 0.5412, 0.6696, 0.6504], ["O", 0.8778, 0.2984, 0.6783], ["O", 0.6307, 0.5935, 0.6767], ["O", 0.343, 0.6743, 0.9636], ["O", 0.9145, 0.6264, 0.7856], ["O", 0.348, 0.6648, 0.627], ["O", 0.2338, 0.513, 0.8121], ["Ga", 0.998, 0.4363, 0.7077], ["O", 0.8366, 0.6769, 0.9644], ["O", 0.6703, 0.3339, 0.9649], ["O", 0.1007, 0.0274, 0.876]]}, "structure_after_r2scan": {"lattice_angstrom": [[9.228, 5.328, 0.0], [-9.228, 5.328, 0.0], [0.0, 0.0, 46.319]], "sites_fractional": [["Si", 0.9968, 0.4917, 0.593], ["Si", 0.1667, 0.83, 0.5911], ["Si", 0.9993, 0.9991, 0.5909], ["Si", 0.1665, 0.3344, 0.5912], ["Si", 0.3325, 0.6641, 0.5922], ["Si", 0.3336, 0.1643, 0.5922], ["Si", 0.4977, 0.4994, 0.5929], ["Si", 0.6668, 0.8306, 0.5926], ["Si", 0.5027, 0.9982, 0.5911], ["Si", 0.6656, 0.3294, 0.5918], ["Si", 0.8369, 0.6656, 0.5924], ["Si", 0.8325, 0.1616, 0.591], ["C", 0.164, 0.6619, 0.5789], ["C", 0.3342, 0.9983, 0.5786], ["C", 0.1683, 0.1668, 0.5788], ["C", 0.3338, 0.499, 0.5781], ["C", 0.5008, 0.8312, 0.5785], ["C", 0.4992, 0.3325, 0.5791], ["C", 0.6675, 0.664, 0.5796], ["C", 0.8315, 0.996, 0.5778], ["C", 0.6675, 0.1653, 0.5778], ["C", 0.8326, 0.4973, 0.5792], ["C", 0.0007, 0.8319, 0.5778], ["C", 0.9988, 0.3294, 0.5778], ["Si", 0.1658, 0.6653, 0.5377], ["Si", 0.3334, 0.9998, 0.5374], ["Si", 0.1673, 0.1669, 0.5375], ["Si", 0.3335, 0.4999, 0.5374], ["Si", 0.5003, 0.833, 0.5376], ["Si", 0.4996, 0.3335, 0.5377], ["Si", 0.6667, 0.6661, 0.5379], ["Si", 0.8325, 0.9989, 0.5372], ["Si", 0.667, 0.1665, 0.5372], ["Si", 0.8333, 0.4996, 0.5378], ["Si", 0.9998, 0.8327, 0.5372], ["Si", 0.9998, 0.3328, 0.5373], ["C", 0.1667, 0.5, 0.5238], ["C", 0.3333, 0.8333, 0.5238], ["C", 0.1667, 1.0, 0.5238], ["C", 0.3333, 0.3333, 0.5238], ["C", 0.5, 0.6667, 0.5238], ["C", 0.5, 0.1667, 0.5238], ["C", 0.6667, 0.5, 0.5238], ["C", 0.8333, 0.8333, 0.5238], ["C", 0.6667, 1.0, 0.5238], ["C", 0.8333, 0.3333, 0.5238], ["C", 0.0, 0.6667, 0.5238], ["C", 0.0, 0.1667, 0.5238], ["Si", 0.1667, 0.5, 0.4829], ["Si", 0.3333, 0.8333, 0.4829], ["Si", 0.1667, 1.0, 0.4829], ["Si", 0.3333, 0.3333, 0.4829], ["Si", 0.5, 0.6667, 0.4829], ["Si", 0.5, 0.1667, 0.4829], ["Si", 0.6667, 0.5, 0.4829], ["Si", 0.8333, 0.8333, 0.4829], ["Si", 0.6667, 1.0, 0.4829], ["Si", 0.8333, 0.3333, 0.4829], ["Si", 0.0, 0.6667, 0.4829], ["Si", 0.0, 0.1667, 0.4829], ["C", 0.1667, 0.6667, 0.4693], ["C", 0.3333, 0.0, 0.4693], ["C", 0.1667, 0.1667, 0.4693], ["C", 0.3333, 0.5, 0.4693], ["C", 0.5, 0.8333, 0.4693], ["C", 0.5, 0.3333, 0.4693], ["C", 0.6667, 0.6667, 0.4693], ["C", 0.8333, 0.0, 0.4693], ["C", 0.6667, 0.1667, 0.4693], ["C", 0.8333, 0.5, 0.4693], ["C", 0.0, 0.8333, 0.4693], ["C", 0.0, 0.3333, 0.4693], ["Si", 0.1667, 0.6667, 0.4286], ["Si", 0.3333, 0.0, 0.4286], ["Si", 0.1667, 0.1667, 0.4286], ["Si", 0.3333, 0.5, 0.4286], ["Si", 0.5, 0.8333, 0.4286], ["Si", 0.5, 0.3333, 0.4286], ["Si", 0.6667, 0.6667, 0.4286], ["Si", 0.8333, 0.0, 0.4286], ["Si", 0.6667, 0.1667, 0.4286], ["Si", 0.8333, 0.5, 0.4286], ["Si", 0.0, 0.8333, 0.4286], ["Si", 0.0, 0.3333, 0.4286], ["C", 1.0, 0.5, 0.4151], ["C", 0.1667, 0.8333, 0.4151], ["C", 0.0, 0.0, 0.4151], ["C", 0.1667, 0.3333, 0.4151], ["C", 0.3333, 0.6667, 0.4151], ["C", 0.3333, 0.1667, 0.4151], ["C", 0.5, 0.5, 0.4151], ["C", 0.6667, 0.8333, 0.4151], ["C", 0.5, 1.0, 0.4151], ["C", 0.6667, 0.3333, 0.4151], ["C", 0.8333, 0.6667, 0.4151], ["C", 0.8333, 0.1667, 0.4151], ["Si", 1.0, 0.5, 0.3742], ["Si", 0.1667, 0.8333, 0.3742], ["Si", 0.0, 0.0, 0.3742], ["Si", 0.1667, 0.3333, 0.3742], ["Si", 0.3333, 0.6667, 0.3742], ["Si", 0.3333, 0.1667, 0.3742], ["Si", 0.5, 0.5, 0.3742], ["Si", 0.6667, 0.8333, 0.3742], ["Si", 0.5, 1.0, 0.3742], ["Si", 0.6667, 0.3333, 0.3742], ["Si", 0.8333, 0.6667, 0.3742], ["Si", 0.8333, 0.1667, 0.3742], ["C", 0.1667, 0.6667, 0.3606], ["C", 0.3333, 0.0, 0.3606], ["C", 0.1667, 0.1667, 0.3606], ["C", 0.3333, 0.5, 0.3606], ["C", 0.5, 0.8333, 0.3606], ["C", 0.5, 0.3333, 0.3606], ["C", 0.6667, 0.6667, 0.3606], ["C", 0.8333, 0.0, 0.3606], ["C", 0.6667, 0.1667, 0.3606], ["C", 0.8333, 0.5, 0.3606], ["C", 0.0, 0.8333, 0.3606], ["C", 0.0, 0.3333, 0.3606], ["H", 0.1667, 0.6667, 0.3375], ["H", 0.3333, 0.0, 0.3375], ["H", 0.1667, 0.1667, 0.3375], ["H", 0.3333, 0.5, 0.3375], ["H", 0.5, 0.8333, 0.3375], ["H", 0.5, 0.3333, 0.3375], ["H", 0.6667, 0.6667, 0.3375], ["H", 0.8333, 0.0, 0.3375], ["H", 0.6667, 0.1667, 0.3375], ["H", 0.8333, 0.5, 0.3375], ["H", 0.0, 0.8333, 0.3375], ["H", 0.0, 0.3333, 0.3375], ["Si", 0.9984, 0.5037, 0.0002], ["Si", 0.1682, 0.8368, 0.9999], ["Si", 0.0019, 0.0014, 0.9994], ["Si", 0.165, 0.3351, 0.0004], ["Si", 0.3346, 0.6666, 0.9993], ["Si", 0.3336, 0.1693, 0.9984], ["Si", 0.4994, 0.5011, 0.999], ["Si", 0.6668, 0.8346, 0.0007], ["Si", 0.499, 0.0014, 0.9991], ["Si", 0.665, 0.3342, 0.9996], ["Si", 0.8301, 0.6685, 0.0003], ["Si", 0.8344, 0.1685, 0.0005], ["C", 0.1674, 0.6682, 0.0124], ["C", 0.3337, 0.0021, 0.0129], ["C", 0.1664, 0.1685, 0.0132], ["C", 0.3321, 0.5006, 0.0133], ["C", 0.4991, 0.8344, 0.0134], ["C", 0.4998, 0.3346, 0.0129], ["C", 0.6656, 0.668, 0.0136], ["C", 0.835, 0.002, 0.0131], ["C", 0.6664, 0.1669, 0.013], ["C", 0.8323, 0.5022, 0.0135], ["C", 0.0003, 0.8347, 0.0132], ["C", 0.9989, 0.337, 0.0136], ["Si", 0.1668, 0.6667, 0.054], ["Si", 0.3334, 0.0004, 0.0539], ["Si", 0.1668, 0.1669, 0.054], ["Si", 0.3332, 0.5, 0.0541], ["Si", 0.4995, 0.8333, 0.0541], ["Si", 0.4998, 0.3334, 0.0538], ["Si", 0.6663, 0.6665, 0.0543], ["Si", 0.8338, 0.0004, 0.0542], ["Si", 0.6663, 0.1663, 0.054], ["Si", 0.8329, 0.5002, 0.0543], ["Si", 0.0002, 0.8339, 0.0541], ["Si", 0.9997, 0.3342, 0.0544], ["C", 0.1667, 0.5, 0.0678], ["C", 0.3333, 0.8333, 0.0678], ["C", 0.1667, 1.0, 0.0678], ["C", 0.3333, 0.3333, 0.0678], ["C", 0.5, 0.6667, 0.0678], ["C", 0.5, 0.1667, 0.0678], ["C", 0.6667, 0.5, 0.0678], ["C", 0.8333, 0.8333, 0.0678], ["C", 0.6667, 1.0, 0.0678], ["C", 0.8333, 0.3333, 0.0678], ["C", 0.0, 0.6667, 0.0678], ["C", 0.0, 0.1667, 0.0678], ["Si", 0.1667, 0.5, 0.1087], ["Si", 0.3333, 0.8333, 0.1087], ["Si", 0.1667, 1.0, 0.1087], ["Si", 0.3333, 0.3333, 0.1087], ["Si", 0.5, 0.6667, 0.1087], ["Si", 0.5, 0.1667, 0.1087], ["Si", 0.6667, 0.5, 0.1087], ["Si", 0.8333, 0.8333, 0.1087], ["Si", 0.6667, 1.0, 0.1087], ["Si", 0.8333, 0.3333, 0.1087], ["Si", 0.0, 0.6667, 0.1087], ["Si", 0.0, 0.1667, 0.1087], ["C", 0.1667, 0.6667, 0.1223], ["C", 0.3333, 0.0, 0.1223], ["C", 0.1667, 0.1667, 0.1223], ["C", 0.3333, 0.5, 0.1223], ["C", 0.5, 0.8333, 0.1223], ["C", 0.5, 0.3333, 0.1223], ["C", 0.6667, 0.6667, 0.1223], ["C", 0.8333, 0.0, 0.1223], ["C", 0.6667, 0.1667, 0.1223], ["C", 0.8333, 0.5, 0.1223], ["C", 0.0, 0.8333, 0.1223], ["C", 0.0, 0.3333, 0.1223], ["Si", 0.1667, 0.6667, 0.1631], ["Si", 0.3333, 0.0, 0.1631], ["Si", 0.1667, 0.1667, 0.1631], ["Si", 0.3333, 0.5, 0.1631], ["Si", 0.5, 0.8333, 0.1631], ["Si", 0.5, 0.3333, 0.1631], ["Si", 0.6667, 0.6667, 0.1631], ["Si", 0.8333, 0.0, 0.1631], ["Si", 0.6667, 0.1667, 0.1631], ["Si", 0.8333, 0.5, 0.1631], ["Si", 0.0, 0.8333, 0.1631], ["Si", 0.0, 0.3333, 0.1631], ["C", 1.0, 0.5, 0.1766], ["C", 0.1667, 0.8333, 0.1766], ["C", 0.0, 0.0, 0.1766], ["C", 0.1667, 0.3333, 0.1766], ["C", 0.3333, 0.6667, 0.1766], ["C", 0.3333, 0.1667, 0.1766], ["C", 0.5, 0.5, 0.1766], ["C", 0.6667, 0.8333, 0.1766], ["C", 0.5, 1.0, 0.1766], ["C", 0.6667, 0.3333, 0.1766], ["C", 0.8333, 0.6667, 0.1766], ["C", 0.8333, 0.1667, 0.1766], ["Si", 1.0, 0.5, 0.2174], ["Si", 0.1667, 0.8333, 0.2174], ["Si", 0.0, 0.0, 0.2174], ["Si", 0.1667, 0.3333, 0.2174], ["Si", 0.3333, 0.6667, 0.2174], ["Si", 0.3333, 0.1667, 0.2174], ["Si", 0.5, 0.5, 0.2174], ["Si", 0.6667, 0.8333, 0.2174], ["Si", 0.5, 1.0, 0.2174], ["Si", 0.6667, 0.3333, 0.2174], ["Si", 0.8333, 0.6667, 0.2174], ["Si", 0.8333, 0.1667, 0.2174], ["C", 0.1667, 0.6667, 0.2311], ["C", 0.3333, 0.0, 0.2311], ["C", 0.1667, 0.1667, 0.2311], ["C", 0.3333, 0.5, 0.2311], ["C", 0.5, 0.8333, 0.2311], ["C", 0.5, 0.3333, 0.2311], ["C", 0.6667, 0.6667, 0.2311], ["C", 0.8333, 0.0, 0.2311], ["C", 0.6667, 0.1667, 0.2311], ["C", 0.8333, 0.5, 0.2311], ["C", 0.0, 0.8333, 0.2311], ["C", 0.0, 0.3333, 0.2311], ["H", 0.1667, 0.6667, 0.2542], ["H", 0.3333, 0.0, 0.2542], ["H", 0.1667, 0.1667, 0.2542], ["H", 0.3333, 0.5, 0.2542], ["H", 0.5, 0.8333, 0.2542], ["H", 0.5, 0.3333, 0.2542], ["H", 0.6667, 0.6667, 0.2542], ["H", 0.8333, 0.0, 0.2542], ["H", 0.6667, 0.1667, 0.2542], ["H", 0.8333, 0.5, 0.2542], ["H", 0.0, 0.8333, 0.2542], ["H", 0.0, 0.3333, 0.2542], ["O", 0.8966, 0.0592, 0.9126], ["O", 0.4717, 0.8523, 0.8519], ["O", 0.8335, 0.1528, 0.6265], ["Nd", 0.7687, 0.7981, 0.9235], ["O", 0.6845, 0.1838, 0.7825], ["O", 0.5219, 0.2479, 0.8917], ["O", 0.3283, 0.1637, 0.9639], ["Ga", 0.4819, 0.1052, 0.7774], ["O", 0.9829, 0.9043, 0.8081], ["O", 0.5705, 0.5576, 0.9037], ["O", 0.5892, 0.7022, 0.8138], ["O", 0.4902, 0.7535, 0.6779], ["Nd", 0.842, 0.155, 0.752], ["O", 0.5609, 0.8406, 0.9113], ["O", 0.1598, 0.8305, 0.9639], ["O", 0.4438, 0.1894, 0.8077], ["O", 0.8567, 0.673, 0.6285], ["O", 0.7969, 0.9082, 0.6906], ["O", 0.4889, 0.5019, 0.6292], ["Nd", 0.4951, 0.8164, 0.7417], ["O", 0.0025, 0.004, 0.9634], ["Nd", 0.958, 0.7973, 0.856], ["Ga", 0.047, 0.1453, 0.8851], ["O", 0.6665, 0.827, 0.6285], ["O", 0.9805, 0.4642, 0.6282], ["Nd", 0.4, 0.4128, 0.8038], ["Ga", 0.177, 0.2566, 0.7354], ["O", 0.1788, 0.2338, 0.9161], ["O", 0.2233, 0.23, 0.772], ["Ga", 0.9924, 0.6817, 0.9473], ["Ga", 0.9984, 0.0221, 0.6934], ["O", 0.4954, 0.4164, 0.849], ["Nd", 0.6346, 0.9729, 0.8144], ["O", 0.4969, 0.5076, 0.9646], ["Ga", 0.9905, 0.2933, 0.6477], ["O", 0.7985, 0.523, 0.8626], ["Nd", 0.6761, 0.0019, 0.6656], ["O", 0.0697, 0.1976, 0.6734], ["Ga", 0.5024, 0.8387, 0.9479], ["O", 0.6319, 0.0401, 0.7177], ["O", 0.0684, 0.3528, 0.7339], ["Nd", 0.7636, 0.7329, 0.7809], ["Ga", 0.0837, 0.0976, 0.7987], ["O", 0.4964, 0.9925, 0.9634], ["Nd", 0.729, 0.376, 0.815], ["O", 0.1431, 0.6687, 0.751], ["Nd", 0.8141, 0.4792, 0.6636], ["O", 0.5686, 0.2802, 0.682], ["O", 0.3442, 0.1666, 0.6288], ["Nd", 0.1497, 0.6496, 0.8014], ["O", 0.6104, 0.4696, 0.7779], ["O", 0.8521, 0.1834, 0.9642], ["O", 0.1417, 0.7282, 0.851], ["Ga", 0.5204, 0.1234, 0.7083], ["O", 0.1626, 0.3414, 0.6268], ["O", 0.6685, 0.1626, 0.8454], ["O", 0.9865, 0.5095, 0.9628], ["Nd", 0.5775, 0.4282, 0.7303], ["Ga", 0.7328, 0.7353, 0.7088], ["Ga", 0.3061, 0.7849, 0.8749], ["O", 0.7044, 0.9182, 0.7671], ["O", 0.4287, 0.0036, 0.6772], ["Ga", 0.0133, 0.1651, 0.9444], ["O", 0.5804, 0.6599, 0.7356], ["O", 0.1955, 0.2165, 0.8293], ["O", 0.2603, 0.604, 0.8906], ["O", 0.839, 0.433, 0.7264], ["Ga", 0.0663, 0.3196, 0.8246], ["O", 0.1522, 0.3347, 0.9649], ["Nd", 0.5293, 0.673, 0.8626], ["O", 0.5115, 0.0072, 0.6267], ["Ga", 0.0116, 0.852, 0.6431], ["O", 0.0659, 0.5787, 0.6837], ["O", 0.8404, 0.6884, 0.7332], ["O", 0.9989, 0.9961, 0.6258], ["Nd", 0.2245, 0.0172, 0.9267], ["Ga", 0.4961, 0.1546, 0.6472], ["Nd", 0.3099, 0.3148, 0.6625], ["O", 0.9473, 0.1643, 0.799], ["O", 0.4643, 0.1705, 0.7413], ["Ga", 0.6182, 0.4405, 0.8817], ["O", 0.768, 0.8117, 0.8726], ["Ga", 0.9512, 0.6093, 0.7479], ["O", 0.0219, 0.2746, 0.864], ["Nd", 0.3428, 0.4786, 0.9302], ["O", 0.1621, 0.8304, 0.627], ["O", 0.8322, 0.3201, 0.9094], ["Nd", 0.9987, 0.4782, 0.8753], ["Nd", 0.3552, 0.1502, 0.8539], ["O", 0.4298, 0.9093, 0.7823], ["O", 0.0574, 0.8968, 0.6803], ["O", 0.9679, 0.4311, 0.8257], ["Nd", 0.6242, 0.0924, 0.891], ["O", 0.6564, 0.3178, 0.6275], ["O", 0.9907, 0.7573, 0.9123], ["Nd", 0.2716, 0.7567, 0.6631], ["O", 0.3538, 0.9596, 0.8926], ["O", 0.0145, 0.0736, 0.7312], ["Ga", 0.8236, 0.3303, 0.9475], ["O", 0.6631, 0.839, 0.9653], ["O", 0.3368, 0.3389, 0.7116], ["Ga", 0.5667, 0.6682, 0.6533], ["O", 0.8703, 0.2877, 0.6782], ["O", 0.6582, 0.5968, 0.6791], ["O", 0.3449, 0.6698, 0.9632], ["O", 0.9078, 0.6006, 0.7879], ["O", 0.3342, 0.6634, 0.6269], ["O", 0.2319, 0.49, 0.8107], ["Ga", 0.9938, 0.4245, 0.708], ["O", 0.8335, 0.6749, 0.9646], ["O", 0.674, 0.332, 0.9646], ["O", 0.1186, 0.0222, 0.8766]]}, "definitions": "The barrier for holes is the channel's valence edge less the insulator's, and that for electrons is the insulator's conduction edge less the channel's. By our own rule, the glass's valence edge passes over one filled level for every 20 anions, which in oxides usually puts it 0.2 to 0.7 eV under the highest, and with nitrogen can put it further. Its conduction edge passes over up to as many empty levels that are spread over fewer than ten atoms.", "run_times": ["r²SCAN and HSE06 on the channel's crystal in our DFT code (8 atoms): 8 s on 16 vCPUs (Intel Xeon).", "melt, quench and vibrations of the glass with PET-MAD, 6 runs (105 atoms): 993 to 2,172 s each on 4 vCPUs (AMD EPYC, Intel Xeon).", "r²SCAN relaxation of the glass in our DFT code, 6 runs (105 atoms): 308 to 794 s each on 16 vCPUs (AMD EPYC, Intel Xeon).", "levels of the glass in our DFT code, once with HSE06 and twice with dielectric-dependent PBE0, 6 runs (105 atoms): 303 to 572 s each on 16 vCPUs (AMD EPYC, Intel Xeon).", "melt and quench of the insulator on the channel with PET-MAD, 10 runs (280 atoms): 1,232 to 1,582 s each on 16 vCPUs (AMD EPYC).", "r²SCAN relaxation of the stack in our DFT code, 10 runs (376 atoms): 237 to 1,007 s each on 16 vCPUs (Intel Xeon)."]}